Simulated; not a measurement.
{"formula": "Ba2Pt4ZnGe3", "space_group": "P-4m2", "property": "electric field gradients and quadrupole couplings", "method": {"name": "r²SCAN", "program": "dft", "known_error": "These runs use's own PAW data, which differ from the ground state's."}, "notes": ["The gradients are for atoms at rest. Vzz is the tensor's principal value of largest size. A coupling is the size of eQVzz/h, for the isotope's tabulated quadrupole moment Q (Stone, IAEA, INDC(NDS)-0833, 2021). A site's number counts its element's sites in the structure's order.", "Spin–orbit coupling is left out, which can move the gradients at and beside Pt. In our tests it moved some heavy elements' by next to nothing, and Bi's in Bi₂Se₃ by over half."], "caution": "Some of these results are doubtful; see the notes after them.", "structure": {"cell": {"a": 4.51, "c": 10.225}, "sites": [["Ba", "2g", 0, 0.5, 0.2534], ["Pt", "1a", 0, 0, 0], ["Pt", "1b", 0.5, 0.5, 0], ["Pt", "2g", 0, 0.5, 0.6238], ["Zn", "1c", 0.5, 0.5, 0.5], ["Ge", "1d", 0, 0, 0.5], ["Ge", "2g", 0, 0.5, 0.8794]], "relaxed_in": "r²SCAN", "starting_structure": "a calculated one from the Alexandria database"}, "values": {"sites": {"Ba": {"Vzz_1e21_V_per_m2": 2.64, "asymmetry": 0.95, "isotope": "137Ba", "quadrupole_coupling_size_MHz": 15.0, "highest_NQR_line_MHz": 8.59}, "Pt1": {"Vzz_1e21_V_per_m2": 14.1, "asymmetry": 0.0, "Vzz_axis": "along c"}, "Pt2": {"Vzz_1e21_V_per_m2": 12.9, "asymmetry": 0.0, "Vzz_axis": "along c"}, "Pt3": {"Vzz_1e21_V_per_m2": 19.6, "asymmetry": 0.19, "Vzz_axis": "at right angles to c"}, "Zn": {"Vzz_1e21_V_per_m2": 3.68, "asymmetry": 0.0, "isotope": "67Zn", "quadrupole_coupling_size_MHz": 10.9, "highest_NQR_line_MHz": 3.26}, "Ge1": {"Vzz_1e21_V_per_m2": -5.54, "asymmetry": 0.0, "isotope": "73Ge", "quadrupole_coupling_size_MHz": 26.3, "highest_NQR_line_MHz": 4.38}, "Ge2": {"Vzz_1e21_V_per_m2": -1.26, "asymmetry": 0.58, "isotope": "73Ge", "quadrupole_coupling_size_MHz": 5.97, "highest_NQR_line_MHz": 0.967}}}, "ground_state": {"method": "r²SCAN", "program": "dft", "energy_above_hull_meV_per_atom": 66, "magnetic_order": "none"}, "notes_on_the_results": {"notes": ["By Löwdin's projections in the DFT code, Pt1's d orbitals hold 9.02 electrons, and dxy + dx²−y² − (dxz + dyz)/2 − dz² is −0.07, with z along the axis of Vzz; Pt2's d orbitals hold 9.03 electrons, and dxy + dx²−y² − (dxz + dyz)/2 − dz² is −0.05, with z along the axis of Vzz; Pt3's d orbitals hold 9.12 electrons, and dxy + dx²−y² − (dxz + dyz)/2 − dz² is −0.08, with z along the axis of Vzz. These counts move charge from anions to cations, so they compare only between sites with like neighbours, and to about 0.03 electron. A positive imbalance makes Vzz more positive, but uneven p orbitals, which aren't counted, often outweigh it.", "The gradient at Pt1, Pt2 and Pt3 is what is left of large parts that cancel.", "At Ba, Zn, Ge1 and Ge2, a coarser mesh of k-points may change the gradient by up to a quarter, or by 0.04 × 10²¹ V/m² where it is small.", "We haven't compared a gradient at Pt1, Pt2 and Pt3 with measurement, so the known error doesn't cover it.", "Where the asymmetry is near 1, Vzz's sign and axis say little."]}, "run_times": {"this_property": ["r²SCAN single point with electric field gradients (10 atoms, 1,960 k-points): 1.9 min on 4 vCPUs (Intel Xeon).", "r²SCAN single point with electric field gradients on a coarser k-mesh as a check (10 atoms, 968 k-points): 2.2 min on 4 vCPUs (Intel Xeon).", "r²SCAN single point (10 atoms, 432 k-points): 53 s on 4 vCPUs (AMD EPYC).", "Together these used 20 vCPU-minutes."]}}